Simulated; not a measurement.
{"formula": "MoS1.256O0.744", "space_group": "R3m", "property": "random alloy", "of": {"alloy": "Mo(S1-xOx)2", "x": 0.372}, "method": {"name": "r²SCAN+rVV10 on a special quasirandom cell of 117 atoms, at 0 K and without the entropy of mixing; the gap is HSE06's without spin–orbit coupling, self-consistent on one k-point, plus what a dense mesh adds in the end members, and with degenerate band edges averaged", "program": "The DFT code, and icet 4.0 for the arrangement", "known_error": "In our tests on 150 semiconductors to which it gave 1 to 4 eV, HSE06 missed the measured gap by 0.3 eV on average, and was up to about 1 eV too narrow in ionic ones; in 15 alloys, mostly of tetrahedral semiconductors, its bowing was 0.2 eV off on average."}, "notes": ["The distances are means over each shared site's 3 nearest atoms.", "O is spread evenly over 2 kinds of site, though real atoms may prefer one.", "The formation energy is relative to bcc Mo, orthorhombic S₈ and O₂ molecules.", "Coordinates of k are in the reciprocal axes of the conventional cell."], "caution": "Some of these results are doubtful; see the notes after them.", "values": {"band_gap_eV": 1.42, "band_gap_with_spin_orbit_eV": 1.42, "gap_type": "indirect", "valence_top_at": "zone-boundary point k = (0, 0, 1.5)", "conduction_bottom_at": "near k = (0.33, 0.33, 0)", "least_direct_gap_at_the_points_calculated_eV": 2.41, "bowing_at_this_x_eV": -0.44, "end_members_gaps_in_this_structure_eV": {"MoS2": 1.42, "MoO2": 1.14}, "mixing_energy_meV_per_atom": 57.1, "interaction_parameter_eV_per_shared_site": 0.366, "formation_energy_eV_per_atom": -1.336, "density_g_per_cm3": 5.01, "volume_Å3_per_atom": 16.36, "volume_above_vegards_law_percent": 7.4, "mean_nearest_neighbour_distances_Å": {"Mo–S": 2.39, "Mo–O": 2.05}}, "structure": {"cell": {"a": 3.017, "c": 18.674}, "sites": [["Mo", "3a", 0, 0, 0], [{"S": 0.628, "O": 0.372}, "3a", 0, 0, 0.2568], [{"S": 0.628, "O": 0.372}, "3a", 0, 0, 0.4106]], "relaxed_in": "r²SCAN+rVV10", "starting_structure": "one between the relaxed MoS2 and MoO2, both begun in the structure of MoS2, which is a measured one from the Crystallography Open Database"}, "ground_state": {"method": "r²SCAN+rVV10", "program": "dft", "energy_above_hull_meV_per_atom": 89}, "notes_on_the_results": {"notes": ["The gap lies 0.1 eV above the line between the end members', and may be too wide by about as much, since so small a cell lacks the larger clusters that would narrow it. The bowing is in the same doubt.", "Among measured and predicted phases the hull is of MoS2 (P6_3/mmc) and MoO2 (P2_1/c), and lies 32 meV per atom below the end members in this structure, from which the mixing energy is taken.", "The structure is the supercell's average, in MoS2's symmetry, and the atoms lie up to 0.48 Å from its sites. A learned potential took the relaxation's first steps, and DFT finished it."]}, "run_times": {"this_property": ["r²SCAN+rVV10 single point, 2 runs (3 atoms): 3 s (196 k-points, spin-polarised) and 9 s (312 k-points) on 4 vCPUs (AMD EPYC).", "r²SCAN+rVV10 relaxation, 2 runs (3 atoms): 4 s (196 k-points, 8 steps) and 4 s (722 k-points, 3 steps) on 4 vCPUs (AMD EPYC).", "r²SCAN+rVV10 single point with band energies, 3 runs (3 atoms): from 3 s (196 k-points, bands at 38 k-points) to 5 s (39 k-points, bands at 3 k-points) on 4 vCPUs (AMD EPYC), summing to 12 s.", "The learned potential PET-MAD, first guess at the structure, which DFT may not use (3 atoms): 14 s on 4 vCPUs (AMD EPYC).", "r²SCAN+rVV10 single point, 8 runs: from 4 s (3 atoms, 432 k-points, light settings) to 12 s (3 atoms, 312 k-points) on 4 vCPUs (Intel Xeon), summing to 61 s.", "r²SCAN+rVV10 relaxation, 5 runs (3 atoms): from 7 s (500 k-points, 3 steps) to 13 s (1,323 k-points, 2 steps) on 4 vCPUs (Intel Xeon), summing to 47 s.", "r²SCAN+rVV10 relaxation (117 atoms, 2×2×2 k-mesh, 6 steps): 3.2 min on 16 vCPUs (Intel Xeon).", "r²SCAN+rVV10 single point with band energies, 4 runs (3 atoms): from 5 s (784 k-points, bands at 25 k-points) to 13 s (784 k-points, bands at 398 k-points) on 4 vCPUs (Intel Xeon), summing to 30 s.", "r²SCAN+rVV10 single point with band energies (117 atoms, 1 k-point, bands at 4 k-points): 21 s on 16 vCPUs (AMD EPYC).", "The learned potential PET-MAD, relaxations of the shaken end members, with the choice of their supercell (117 atoms): 57 s on 4 vCPUs (AMD EPYC).", "HSE06 single point with band energies, 2 runs (3 atoms, bands at 3 k-points): 8 s (432 k-points) and 8 s (39 k-points) on 16 vCPUs (AMD EPYC).", "HSE06 single point with band energies, 2 runs (3 atoms, bands at 3 k-points): 7 s (39 k-points) and 23 s (500 k-points) on 16 vCPUs (Intel Xeon).", "icet and the learned potential PET-MAD, search for a special quasirandom structure, and its relaxation to start DFT from (117 atoms): 3.9 min on 4 vCPUs (AMD EPYC).", "r²SCAN+rVV10+SOC single point with band energies (3 atoms, 39 k-points, bands at 3 k-points): 5 s on 4 vCPUs (AMD EPYC).", "r²SCAN+rVV10+SOC single point with band energies (3 atoms, 39 k-points, bands at 3 k-points): 11 s on 4 vCPUs (Intel Xeon).", "HSE06 single point with unfolded bands (117 atoms, 1 k-point, bands at 2 k-points): 32 min on 16 vCPUs (AMD EPYC).", "Together these used 10 vCPU-hours.", "Its runs, timed or not, include those on its pure end members."]}}